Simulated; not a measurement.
{"material": "amorphous B₄₅N₄₀H₁₅ at 2.411 g/cm³", "nominal_atomic_percent": {"B": 45.0, "H": 15.0, "N": 40.0}, "how_its_cells_were_made": "Learned potentials (NEPs) cooled 6 melts of about 112 atoms (starting temperature 4000 K) at 8.8 to 140 K/ps, at the stated density. Of several coolings of each, the amorphous one of lowest energy was annealed by the learned potential PET-MAD. The amorphous ones were 5 from NEP89. VASP, in r²SCAN+rVV10 without spin, then relaxed each glass's atoms at 0 K. Springs hindered gas molecules from forming while it was hot. The density is an input. So fast a quench leaves far more dangling bonds than a real film has, and the composition may really crystallise or unmix.", "remarks": ["Some of these results are doubtful; see the notes after them."], "cell": "Number 4 of 5. One cell's values scatter about the glass's.", "atoms_in_the_cell": {"B": 51, "H": 17, "N": 44}, "structure": {"method": "A learned potential's quench, last relaxed in r²SCAN+rVV10 by our DFT code.", "cubic_cell_side_angstrom": 9.345, "positions_angstrom": {"B": [[2.9, 1.35, 1.55], [2.14, 2.13, 8.67], [6.29, 1.85, 1.57], [4.42, 7.15, 3.59], [3.85, 0.79, 6.0], [1.12, 0.67, 8.34], [0.03, 8.22, 3.73], [1.53, 4.19, 5.33], [3.12, 2.6, 7.41], [9.05, 5.86, 3.31], [7.07, 3.76, 6.82], [5.67, 4.72, 2.94], [3.61, 5.51, 1.76], [7.51, 2.15, 8.75], [6.13, 1.63, 3.99], [0.25, 1.09, 2.67], [5.83, 8.69, 4.94], [6.41, 6.13, 4.8], [3.03, 0.49, 8.65], [4.63, 8.09, 7.84], [7.5, 7.67, 6.39], [3.31, 8.51, 1.66], [1.49, 5.88, 0.65], [5.66, 5.77, 0.6], [4.09, 3.2, 0.1], [8.89, 3.17, 4.24], [7.26, 4.09, 0.92], [8.11, 0.77, 4.57], [6.66, 2.45, 5.68], [7.07, 0.57, 6.85], [8.67, 4.26, 8.35], [7.31, 3.75, 4.8], [9.05, 2.16, 6.63], [5.44, 3.66, 7.16], [8.73, 8.26, 8.58], [0.73, 8.2, 1.23], [1.99, 6.84, 2.9], [1.58, 4.24, 2.7], [4.15, 0.27, 3.46], [3.43, 6.03, 8.62], [6.28, 0.07, 9.23], [7.95, 5.2, 6.51], [1.19, 5.49, 7.37], [1.76, 6.72, 5.09], [6.38, 7.06, 9.17], [1.64, 1.71, 5.67], [8.53, 6.23, 0.4], [3.5, 5.27, 4.18], [1.77, 2.9, 1.73], [0.36, 8.85, 6.17], [5.17, 2.23, 2.82]], "H": [[4.91, 3.44, 0.88], [3.68, 6.62, 6.6], [4.78, 0.75, 7.77], [2.15, 7.83, 6.87], [4.11, 5.1, 5.18], [8.18, 8.96, 2.16], [8.0, 6.25, 2.93], [2.36, 8.65, 5.49], [9.2, 7.06, 7.19], [4.99, 4.27, 6.25], [0.91, 2.04, 8.77], [8.84, 4.11, 2.39], [2.89, 3.23, 4.06], [5.02, 3.47, 3.03], [1.64, 1.03, 4.69], [5.76, 9.19, 1.85], [5.55, 2.02, 5.98]], "N": [[8.79, 8.01, 7.12], [8.35, 2.94, 7.82], [7.14, 2.67, 0.69], [4.4, 0.11, 4.91], [6.29, 4.9, 1.59], [4.33, 3.15, 8.03], [6.3, 0.46, 1.23], [3.97, 6.83, 7.55], [8.33, 4.77, 0.28], [2.05, 7.98, 1.93], [1.66, 5.47, 5.98], [3.32, 0.19, 0.62], [6.98, 0.89, 8.26], [1.69, 8.03, 5.97], [6.52, 8.67, 6.32], [7.42, 6.35, 5.85], [0.47, 8.97, 9.18], [0.09, 4.42, 3.16], [2.92, 6.7, 4.11], [6.47, 4.83, 4.18], [9.13, 5.23, 7.4], [2.79, 2.69, 0.6], [4.03, 0.11, 7.46], [3.82, 1.48, 2.73], [4.31, 8.36, 2.7], [3.05, 1.99, 6.11], [0.66, 6.86, 3.83], [9.19, 8.9, 2.38], [9.04, 8.95, 4.84], [2.16, 5.52, 1.93], [2.4, 4.13, 4.05], [0.36, 6.7, 0.93], [0.72, 0.88, 6.87], [6.72, 0.36, 4.12], [0.67, 2.99, 5.58], [2.0, 5.64, 8.62], [8.8, 1.8, 3.59], [4.19, 5.77, 0.49], [7.85, 1.47, 5.97], [7.77, 7.31, 9.2], [5.59, 7.25, 4.46], [5.57, 8.19, 8.87], [4.4, 5.5, 2.96], [1.38, 1.57, 1.94]]}}, "density": {"method": "It's an input.", "g_per_cm3": 2.41}, "pressure": {"method": "The static pressure at that density, in r²SCAN+rVV10 by our DFT code.", "known_error": "It was within 1.5 GPa of VASP's in 19 films. It depends on the quench, and isn't a prediction of a deposited film's stress.", "gpa": 3.2}, "thermal_conductivity": {"method": "Calculated by the harmonic theory of Allen and Feldman, in r²SCAN+rVV10 without spin, by our plane-wave PAW DFT code. That relaxed the cell's atoms again at its volume, to 0.003 eV/Å, and found its force constants by perturbation theory, at 500 eV and the k-point (¼, ¼, ¼). They were interpolated to 4×4×4 wavevectors, with the long-ranged forces of the Born charges. A mode's diffusivity sums its couplings to the others by the heat flux, and we gave that sum's delta function a Gaussian's standard deviation of 2.4 meV, which is four spacings of the lower half of the modes. The modes have Bose–Einstein statistics, and the structure is frozen at every temperature. Anharmonicity, the long free paths of sound waves, any electrons' heat and a film's interfaces are left out.", "known_error": "It failed its check, and can read far too low. For 17 films of silicon nitride, silicon and carbon at room temperature, it gave a median 0.7 of the measured value, and 0.4 to 1.0 for eight in ten. It told them apart no better than one constant does. Hydrogenated silicon came out at a third of the measured value, and a bulk diamond-like carbon at under a tenth. Three carbon films read 0.8 to 1.5 at room temperature, and 0.4 to 0.9 at 100 K.", "cautions": ["Some of these results are doubtful; see the notes after them."], "at_300_k_w_per_m_k": 1.47, "along_x_y_and_z_at_300_k_w_per_m_k": [1.39, 1.53, 1.49], "by_temperature_w_per_m_k": {"100 K": 0.403, "150 K": 0.709, "200 K": 1.0, "250 K": 1.26, "300 K": 1.47, "400 K": 1.79, "500 K": 2.01, "600 K": 2.16}, "notes_on_the_results": {"cautions": ["In this cell, halving or doubling the Gaussian changes the value at 100 K by 23%."]}}, "dielectric_response": {"method": "Perturbation theory in r²SCAN+rVV10 by our DFT code, on a shifted 2×2×2 mesh, with the ions' part from the harmonic modes at Γ. One soft mode can dominate that part in a cell.", "known_error": "These weren't checked against measurements, and defect levels in a quenched cell's gap can inflate them. In 16 cells the electronic constant was a median 7% above that of a method in VASP, and the static one 11%.", "electronic_dielectric_constant": 4.94, "static_dielectric_constant": 7.77, "mean_born_charges_e": {"B": 1.77, "H": 0.1, "N": -2.09}}, "notes_on_the_results": {"remarks": ["1 of the 6 melts ended with crystallites or stacked layers, and is left out."]}, "run_times": ["r²SCAN+rVV10 relaxation, perturbation theory with a field and Allen–Feldman sums in our DFT code (112 atoms): 560 s on 16 vCPUs (AMD EPYC)."]}